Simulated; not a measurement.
{"formula": "VCr2Ga", "space_group": "Ama2", "property": "electric field gradients and quadrupole couplings", "method": {"name": "r²SCAN", "program": "dft", "known_error": "In our tests on 74 crystals, none a known magnet or with a U, 83 quadrupole couplings lay typically 10% from the measured ones, but small ones can be far off, and in four salts with nearly degenerate d orbitals Fe's Mössbauer splittings were mostly 1.6 to 3 times too large."}, "notes": ["The gradients are for atoms at rest. Vzz is the tensor's principal value of largest size. A coupling is the size of eQVzz/h, for the isotope's tabulated quadrupole moment Q (Stone, IAEA, INDC(NDS)-0833, 2021). A site's number counts its element's sites in the structure's order.", "The remaining notes are on the crystal's structure and ground state.", "r²SCAN puts the magnetic metals Cr, Fe and Co too low in energy beside many of their compounds, so one that has been made can seem unstable, most of all where that element is among its competing phases.", "r²SCAN can give a metal moments that are too large, or that the real one lacks, and can choose the wrong order.", "r²SCAN's large moments on Cr made several metals' volumes over 5% too large in our tests."], "caution": "Some of these results are doubtful; see the notes after them.", "values": {"sites": {"V": {"Vzz_1e21_V_per_m2": -1.86, "asymmetry": 0.2, "isotope": "51V", "quadrupole_coupling_size_MHz": 2.34, "highest_NQR_line_MHz": 0.5}, "Cr1": {"Vzz_1e21_V_per_m2": -1.2, "asymmetry": 1.0, "isotope": "53Cr", "quadrupole_coupling_size_MHz": 4.36, "highest_NQR_line_MHz": 2.52}, "Cr2": {"Vzz_1e21_V_per_m2": 1.27, "asymmetry": 0.79, "isotope": "53Cr", "quadrupole_coupling_size_MHz": 4.6, "highest_NQR_line_MHz": 2.52}, "Ga": {"Vzz_1e21_V_per_m2": 2.06, "asymmetry": 0.33, "Vzz_axis": "at 55° to its shortest bond (to Cr)", "isotope": "69Ga", "quadrupole_coupling_size_MHz": 8.52, "highest_NQR_line_MHz": 4.34}}}, "structure": {"cell": {"a": 4.832, "b": 6.831, "c": 6.81}, "sites": [["V", "4b", 0.25, 0.1248, 0], ["Cr", "4a", 0, 0, 0.3772], ["Cr", "4b", 0.25, 0.3699, 0.2592], ["Ga", "4b", 0.25, 0.2459, 0.6293]], "relaxed_in": "r²SCAN", "starting_structure": "a calculated one from the Open Quantum Materials Database"}, "ground_state": {"method": "r²SCAN", "program": "dft", "energy_above_hull_meV_per_atom": 59, "magnetic_order": "ferrimagnetic", "kind_of_order_is_decided_in_this_method": false}, "notes_on_the_results": {"notes": ["By Löwdin's projections, Ga's p orbital along the axis of Vzz holds 0.95 electrons, and the two across it 0.96 each on average. These counts move charge from anions to cations, so they compare only between sites with like neighbours, and to about 0.03 electron. In our tests an imbalance of under 0.2 electron followed the gradient poorly.", "At V, Cr1 and Cr2, a coarser mesh of k-points may change the gradient by up to a quarter, or by 0.04 × 10²¹ V/m² where it is small.", "The gradients are those of the magnetic state, whose order, uneven filling of the orbitals or slight distortion can give a site a gradient or an asymmetry that the structure's symmetry forbids. Where it makes a site's atoms differ, the largest is given. Vzz runs from −1.20 to +1.18 at Cr1. An NQR line leaves out the hyperfine field of that order, which would split it.", "Where the asymmetry is near 1, Vzz's sign and axis say little.", "The remaining notes are on the crystal's structure and ground state.", "Another structure of this formula, one built by analogy with a form of Mn₂VGa, in space group Fm-3m, lies 43 meV per atom below the crystal.", "The magnetic order is undecided, since the lowest states are too close to rank with confidence.", "In its magnetic order, a distortion strains the crystal by up to 0.6% and shifts atoms by up to 0.06 Å, which is averaged out in the structure that is given."]}, "run_times": {"this_property": ["r²SCAN single point with electric field gradients, 2 runs (8 atoms, spin-polarised): 2.8 min (1,694 k-points) and 6.0 min (3,456 k-points) on 16 vCPUs (AMD EPYC).", "r²SCAN single point (8 atoms, 768 k-points, spin-polarised): 98 s on 16 vCPUs (AMD EPYC).", "Together these used 2.8 vCPU-hours."]}}